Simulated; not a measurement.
{"title": "F₂ breaking the C–Si back bond of (*Si)₂(*SiH)CH, on Si(100)-(2×1), with one H on each dimer atom", "sort": "cleavage of a back bond", "process": "chemical etching, by neutral molecules or atoms in a vacuum, with no ions, light or solvent", "equation": "(*Si)₂(*SiH)CH + F₂(g) → (*Si)(*SiH)CHF + *SiF", "notation": "A star marks an atom that is bound to the rest of the solid, a dot a dangling bond, and (g) one molecule or atom in the gas.", "surface": "Si(100)-(2×1), with one H on each dimer atom. C took the place of the reacting Si atom.", "molecules": ["F₂, fluorine"], "series": [{"series": "A molecule breaks one of a surface atom's bonds (the proton's relay: none; the surface: Si(100)-(2×1), with one H on each dimer atom; the site: 1; the bond: to *Si (a back bond); the atom's end groups: H; the atom's bonds to the solid: 3; the reacting element: C)", "what_changes": "the etchant", "here": "F₂"}, {"series": "A molecule breaks one of a surface atom's bonds (the etchant: F₂; the proton's relay: none; the surface: Si(100)-(2×1), with one H on each dimer atom; the site: 1; the atom's end groups: H; the atom's bonds to the solid: 3; the reacting element: C; the kind of bond: one to the solid)", "what_changes": "the bond", "here": "to *Si (a back bond)"}, {"series": "A molecule breaks one of a surface atom's bonds (the etchant: F₂; the proton's relay: none; the surface: Si(100)-(2×1), with one H on each dimer atom; the site: 1; the bond: to *Si (a back bond); the atom's end groups: H; the atom's bonds to the solid: 3)", "what_changes": "the reacting element", "here": "C"}], "method": {"slab": "The slab was cut from the bulk crystal, with 7 atomic layers and an H-capped back. The lowest 2 layers and their H are held. For this record DFT relaxed all but the 32 held atoms of the slab's 80 (Si₅₅CH₂₄), in a periodic cell of 10.87 by 10.87 Å at 90° (1.18 nm²) that is 22.5 Å high. The cell's sides and the held atoms' places were set beforehand, with our DFT code, another plane-wave PAW code.", "dft": "Plane-wave PAW DFT in VASP 6.6.1, with a cutoff of 500 eV, a 2×2 mesh of k-points shifted from Γ by 0.5 and 0.5 of a step, Gaussian smearing of 0.01 eV and a dipole correction. Each gas is one molecule in a box, at the same cutoff. The PAW datasets are VASP's C_GW_new, F_GW_new, H_GW and Si, whose projectors are applied in real space on slabs. Structures were converged on r²SCAN+rVV10's own forces, to 0.03 eV/Å unless a doubt says otherwise, by our optimiser, in which a learned potential only chooses the next point. Each energy is then a single point from a fresh start, with its total moment held at a whole number. Where a closed shell on a slab had orbitals that polarise easily, or a narrow gap, a start with opposed moments was tried too, and a triplet if that won, if the gap was narrow or, in r²SCAN+rVV10, if one atom had filled and empty levels close together. A molecule with a small gap was tried at other total moments. Other methods began from r²SCAN+rVV10's moments, and on a slab kept an open shell's total. The lowest state is given, and that search can miss a lower one. The values in HSE06-D3(BJ), rev-vdW-DF2 and RPBE are such single points on r²SCAN+rVV10's structures, and not those methods' own minima or saddles. RPBE has no dispersion term, so can put a state that dispersion binds, as it does a large adsorbed molecule, far too high. Short launches in RPBE start each run, seed its spins, and print the charges of r²SCAN+rVV10's orbitals, which they then hold still. Their energies and forces, of which VASP can warn, aren't used. HSE06's exact exchange is on VASP's coarser grid (PRECFOCK = Fast), which by an estimate puts about 1% of such cases off by 0.02 to 0.05 eV, or over 10% of a small value.", "search": "Paths were searched with the potential PET-MAD (PET-MAD-S 1.6, learned from r²SCAN without spin), with D3(BJ) added. From 2 choices of reacting atoms it relaxed 80 poses with the bonds half made, tried to climb from 6 of them to saddles, and drove the bonds from 26 other starts, and found 0 paths. A path, or another reaction altogether, may exist. Beside those counts, a second search from 26 new starts, with another learned potential, offered DFT no further path. Paths that begin after some other reaction were refused. That was so for 11 of the first search's tries, so another reaction may come first. Products with no other broken bond were also sought from every side of the bond. A further try sought open lines along which to lead the etchant to the bond, but none looked promising in PET-MAD, so DFT followed none.", "zero_point_terms": "They are harmonic, from the vibrations of 12 atoms at and around the reacting bonds, with all the others held. DFT's are from central differences of 0.03 Å, which soften the turning of an X–H, so that a free H₂'s or HF's reads up to about 200i cm⁻¹. "}, "known_errors": ["Where 17 saddles from the same search were set against experiments, mostly for small molecules on silicon and metals, r²SCAN+rVV10's energy from the gas was off by 0.38 eV on average (70% of their mean size), and too low in 16. Against seven measured activation energies of eliminations from silanes, halodisilanes and germanes in the gas, r²SCAN+rVV10 with zero-point terms was off by 0.18 eV on average (8%), and missed our mark on the changes between like reactions (0.28 eV off, or about 100% of their mean size). On those molecules ωB97M-V (7%) and CCSD(T) (5%) met our marks. The highest step of one atom's removal didn't predict the measured activation energies of eight whole etches of Si and SiO₂, and missed our mark. Three of those, all by halogens or their atoms, had a stage for which no path to a stable product was found, and the other five were off by 0.8 eV on average (about 80%). These checks, and any counts of repeated searches, are from calculations in our DFT code, another code. The quickest 26 of 28 steps that were searched afresh in both codes had the same sort of outcome, though in one a search found only a part of the path. Their r²SCAN+rVV10 barriers and other energies differed by a mean 0.018 eV (under 2%), and by at most 0.05 eV but for two reaction energies (0.13 and 0.28 eV), whose searches probably found different products. The other 2 weren't compared.", "In a random 44 steps with a whole barrier, a harder search from another seed moved that by a mean 0.04 eV (3%), and lowered no highest saddle by over 0.05 eV, but in two it found only a barrier 0.3 or 0.5 eV (5 or 48%) higher. Of eight with a partial or stray path, it lowered one by 1.05 eV (75% of those barriers' mean). Of 11 with no barrier, it gave a saddle in one. ", "Energies are electronic ones, extrapolated to no smearing, with no zero-point, thermal or entropy terms and no spin–orbit coupling. They hold for this slab and coverage, and the slab's size wasn't varied for this case."], "doubts": ["In this step both of the molecule's halves form new bonds. A step in which one atom is taken and the rest escapes as a radical wasn't searched, and may be easier.", "This is the flat monohydride, whereas a wafer that was last cleaned in HF is rougher and richer in H."], "reacting_bonds": {"mechanism_searched": "The reacting C atom gains F, and the Si atom from which it parts gains F.", "where_the_product's_search_began": "directly", "bonds_to_form": ["C49–F81", "Si41–F82"], "bonds_to_break": ["F81–F82", "C49–Si41"]}, "outcome": "No path for this step was found, so the barrier is unknown. The search ended thus: “The search with the potential found no path.” The product is the lowest that a separate search with the potential found, relaxed by DFT. That was the first search's, and a lower one was then found.", "values": [{"quantity": "barrier", "definition": "No path was found.", "eV": null}, {"quantity": "reaction energy", "definition": "The energy of the surface after the step less that of the reactants apart. It's negative where the step releases energy.", "eV": {"r²SCAN+rVV10": -4.95, "HSE06-D3(BJ)": -4.8, "rev-vdW-DF2": -4.68, "RPBE": -4.11}, "agreement": "The slab's 3 methods with dispersion agree on the sign, and span 0.27 eV, or 5% of r²SCAN+rVV10's value. RPBE, without dispersion, has the same sign as r²SCAN+rVV10.", "zero_point_term_to_add_eV": {"r²SCAN+rVV10": 0.09}}, {"quantity": "reaction energy to the lowest product found", "definition": "The same equation's energy, to the lowest product of a separate search over sites and conformers, which a learned potential proposed and DFT relaxed. No path to that product was calculated. This case's series take this value. Its route or site: directly. In it Si48 is bonded to F82, Si33, Si56 and Si36; C49 is bonded to H73, F81, Si52 and Si41; F81 is bonded to C49; F82 is bonded to Si48.", "eV": {"r²SCAN+rVV10": -5.2, "HSE06-D3(BJ)": -5.02, "rev-vdW-DF2": -4.92, "RPBE": -4.32}, "agreement": "The slab's 3 methods with dispersion agree on the sign, and span 0.28 eV, or 5% of r²SCAN+rVV10's value. RPBE, without dispersion, has the same sign as r²SCAN+rVV10."}], "states": {"about": "All of these are r²SCAN+rVV10's, unless a key names another method. An atom's number is its place in the cell, and a bonded neighbour is any atom within about 1.3 times the sum of the covalent radii, which at a saddle can be a mere contact. Energies count from the surface before the step, with any arriving gas far away. Stiff vibrations are the harmonic ones above 1300 cm⁻¹, of the atoms around the reacting bonds alone. A slab's gap and edges are those of the whole thin slab at its k-points, surface states and underside included, so they aren't the material's own. Those points omit Γ, so they can overstate even the slab's gap, and serve only to compare states. Where a molecule has no bound empty level, its LUMO is a state of its box. The dipole is the whole cell's, and is positive where its positive end is on top. Bader's charges are left out where their basins were doubtful, and on a slab with covalent bonds between like atoms, where their signs can mislead. Hirshfeld's are on another scale, and are usually several times smaller. ", "in_order": [{"state": "the surface before the step", "is": "a minimum", "lengths_Å": {"C49–Si41": 1.96}, "stiff_vibrations_per_cm": [2146, 2156, 3013], "bonded_neighbours_Å": {"Si41": "C49 1.96, Si37 2.33, Si34 2.41, Si50 2.41", "C49": "H73 1.10, Si48 1.96, Si41 1.96, Si52 1.98"}, "hirshfeld_charges_e": {"Si41": 0.1, "C49": -0.25}, "gap_eV": {"r²SCAN+rVV10": 1.64, "HSE06-D3(BJ)": 2.08}, "band_edges_from_the_vacuum_eV": {"r²SCAN+rVV10": {"highest_filled": -5.2, "lowest_empty": -3.56}, "HSE06-D3(BJ)": {"highest_filled": -5.45, "lowest_empty": -3.37}}, "dipole_e_Å": 0.09}, {"state": "the arriving gas", "is": "a molecule of F₂", "lengths_Å": {"F81–F82": 1.4}, "bonded_neighbours_Å": {"F81": "F82 1.40", "F82": "F81 1.40"}, "hirshfeld_charges_e": {"F81": 0.0, "F82": 0.0}, "homo_lumo_gap_eV": {"r²SCAN+rVV10": 4.66, "HSE06-D3(BJ)": 7.13}}, {"state": "the surface after the step", "is": "a minimum", "energy_eV": -4.95, "lengths_Å": {"C49–F81": 1.39, "Si41–F82": 1.62, "F81–F82": 2.39, "C49–Si41": 3.74}, "stiff_vibrations_per_cm": [1306, 2156, 2168, 2898], "bonded_neighbours_Å": {"Si41": "F82 1.62, Si34 2.32, Si50 2.35, Si37 2.36", "C49": "H73 1.11, F81 1.39, Si52 1.96, Si48 2.03", "F81": "C49 1.39", "F82": "Si41 1.62"}, "hirshfeld_charges_e": {"Si41": 0.16, "C49": -0.08, "F81": -0.12, "F82": -0.17}, "gap_eV": {"r²SCAN+rVV10": 1.84, "HSE06-D3(BJ)": 2.28}, "band_edges_from_the_vacuum_eV": {"r²SCAN+rVV10": {"highest_filled": -5.48, "lowest_empty": -3.65}, "HSE06-D3(BJ)": {"highest_filled": -5.75, "lowest_empty": -3.47}}, "dipole_e_Å": -0.09}]}, "structures": {"about": "Positions in Å of the reacting groups and the atoms that hold them, with the vacuum along +z. The minima and saddles are r²SCAN+rVV10's. The slab is periodic in its plane, so two bonded atoms may be printed a cell apart.", "the surface before the step": "Si34 2.71 8.10 12.52; Si37 5.45 5.44 12.15; Si41 4.05 6.49 13.69; Si48 1.67 4.10 13.69; C49 3.25 4.91 14.53; Si50 5.84 7.55 14.91; Si52 4.64 3.52 14.76; H73 2.97 5.18 15.56", "the surface after the step": "Si34 2.72 8.29 12.31; Si37 5.35 5.44 12.25; Si41 4.13 6.95 13.58; Si48 1.64 3.86 13.93; C49 3.09 3.83 15.36; Si50 5.92 7.67 14.93; Si52 4.84 3.06 14.95; H73 2.71 2.96 15.93; F81 3.16 4.84 16.31; F82 2.92 6.31 14.45"}, "run_times": ["r²SCAN+rVV10 relaxation in VASP, with the learned potential PET-MAD choosing the steps (80 atoms): 1,635 s on 16 vCPUs (AMD EPYC).", "r²SCAN+rVV10 single point in VASP, after a rough start in RPBE, 10 runs (80 to 82 atoms): 174 to 6,071 s each on 32 vCPUs (AMD EPYC, Intel Xeon).", "search for the step's paths with the learned potential PET-MAD and D3(BJ), 2 runs (82 atoms): 491 to 5,367 s each on 16 vCPUs (AMD EPYC).", "starts for a second search with the learned potential PET-MAD and D3(BJ), 2 runs (82 atoms): 154 to 231 s each on 8 vCPUs (AMD EPYC).", "searches for saddles and their ends with a learned potential, and not DFT, 2 runs (82 atoms): 72 to 178 s each on one shared H100.", "search for the lowest product with the learned potential PET-MAD and D3(BJ) (82 atoms): 241 s on 16 vCPUs (AMD EPYC).", "r²SCAN+rVV10 relaxation in VASP, with the learned potential PET-MAD choosing the steps, 5 runs (80 to 82 atoms): 206 to 383 s each on 32 vCPUs (AMD EPYC).", "r²SCAN+rVV10 relaxation of a molecule in VASP, with the learned potential PET-MAD choosing the steps (2 atoms): 123 s on 8 vCPUs (AMD EPYC).", "r²SCAN+rVV10 single point of a molecule in VASP, after a rough start in RPBE (2 atoms): 95 s on 8 vCPUs (AMD EPYC).", "rev-vdW-DF2 single point of a molecule in VASP, after a rough start in RPBE (2 atoms): 82 s on 8 vCPUs (AMD EPYC).", "RPBE single point of a molecule in VASP, after a rough start in RPBE (2 atoms): 48 s on 8 vCPUs (AMD EPYC).", "HSE06-D3(BJ) single point of a molecule in VASP, after a rough start in RPBE (2 atoms): 30 s on 8 vCPUs (AMD EPYC).", "rev-vdW-DF2 single point in VASP, after a rough start in RPBE, 5 runs (80 to 82 atoms): 195 to 346 s each on 16 vCPUs (AMD EPYC, Intel Xeon).", "RPBE single point in VASP, after a rough start in RPBE, 5 runs (80 to 82 atoms): 171 to 343 s each on 16 vCPUs (AMD EPYC, Intel Xeon).", "HSE06-D3(BJ) single point in VASP, after a rough start in RPBE, 5 runs (80 to 82 atoms): 446 to 1,191 s each on 32 vCPUs (AMD EPYC, Intel Xeon).", "r²SCAN+rVV10 force constants by finite differences in VASP, 4 runs (80 to 82 atoms): 2,820 to 6,243 s each on 32 vCPUs (AMD EPYC, Intel Xeon).", "r²SCAN+rVV10 force constants by finite differences in VASP (2 atoms): 323 s on 8 vCPUs (AMD EPYC).", "r²SCAN+rVV10 search for saddles and their ends in VASP, with the learned potential PET-MAD choosing the steps, 2 runs (82 atoms): 2,182 to 14,919 s each on 32 vCPUs (AMD EPYC).", "search for open lines to the bond with the learned potential PET-MAD and D3(BJ) (82 atoms): 395 s on 16 vCPUs (Intel Xeon).", "search for an intact product with the learned potential PET-MAD and D3(BJ) (82 atoms): 251 s on 16 vCPUs (Intel Xeon)."]}